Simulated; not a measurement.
{"formula": "Sc7V9O24", "space_group": "P1", "property": "Bader charges", "method": {"name": "r²SCAN+U (U = 1 eV on V), with Bader's analysis of the density", "program": "our DFT code", "known_error": "In our tests on over 100 crystals, our DFT code's and VASP's mean charges of an element differed by 0.01 e in the median, and by about 0.3 e at most, in perchlorates, where our DFT code's match a calculation with all the electrons."}, "notes": ["Sites are numbered by element in the order of the structure's list, and are given only where an element's atoms differ by 0.05 e or more.", "A Bader charge is not an oxidation state: in a salt it's usually smaller, and in an alloy it also counts how the atoms share the space.", "Our own script averages the atoms' charges, and gives any maximum of the density on a bond between two like atoms of a non-metal or metalloid to those atoms.", "The remaining notes are on the crystal's structure and ground state.", "In our tests on oxides, the gap in r²SCAN with a U missed measured ones by 0.5 eV on average, and was about as often too wide as too narrow.", "r²SCAN+U can choose the wrong magnetic order, or give one to a crystal that really has none."], "caution": "The crystal's structure or ground state is in some doubt; see the notes after the results.", "values": {"mean_charges_e": {"Sc": 2.09, "V": 1.95, "O": -1.34}, "charges_of_unlike_sites_e": {"O1": -1.36, "O2": -1.32, "O3": -1.35, "O4": -1.34, "O5": -1.34, "O6": -1.34, "O7": -1.32, "O8": -1.34, "O9": -1.33, "O10": -1.35, "O11": -1.34, "O12": -1.32, "O13": -1.35, "O14": -1.35, "O15": -1.32, "O16": -1.35, "O17": -1.34, "O18": -1.29, "O19": -1.37, "O20": -1.37, "O21": -1.32, "O22": -1.37, "O23": -1.32, "O24": -1.32}, "mean_basin_volumes_Å3": {"Sc": 8.5, "V": 8.4, "O": 12.8}}, "structure": {"cell": {"a": 8.275, "b": 8.294, "c": 8.337, "alpha": 109.56, "beta": 109.8, "gamma": 108.78}, "sites": [["Sc", "1a", 0, 0, 0], ["Sc", "1a", 0.0405, 0.2144, 0.7518], ["Sc", "1a", 0.2498, 0.4637, 0.2855], ["Sc", "1a", 0.4938, 0.9976, 0.4994], ["Sc", "1a", 0.5287, 0.7836, 0.8189], ["Sc", "1a", 0.7466, 0.9583, 0.2851], ["Sc", "1a", 0.8196, 0.533, 0.7856], ["V", "1a", 0.0342, 0.7137, 0.2557], ["V", "1a", 0.0669, 0.4973, 0.5665], ["V", "1a", 0.2821, 0.7479, 0.0345], ["V", "1a", 0.286, 0.2492, 0.5353], ["V", "1a", 0.3151, 0.0295, 0.7827], ["V", "1a", 0.5314, 0.2784, 0.3124], ["V", "1a", 0.5671, 0.4929, 0.0681], ["V", "1a", 0.7802, 0.2508, 0.0401], ["V", "1a", 0.7881, 0.7426, 0.5316], ["O", "1a", 0.0099, 0.2604, -0.0016], ["O", "1a", 0.0136, 0.4954, 0.3151], ["O", "1a", 0.0157, 0.2185, 0.4906], ["O", "1a", 0.064, 0.9766, 0.7762], ["O", "1a", 0.0581, 0.4851, 0.8125], ["O", "1a", 0.0618, 0.7933, 0.0564], ["O", "1a", 0.2301, 0.9808, 0.5028], ["O", "1a", 0.2586, 0.2031, 0.2612], ["O", "1a", 0.2629, 0.7759, 0.787], ["O", "1a", 0.292, 0.7134, 0.2711], ["O", "1a", 0.3293, 0.5119, 0.5714], ["O", "1a", 0.3299, 0.2937, 0.8127], ["O", "1a", 0.5035, 0.6965, 0.0257], ["O", "1a", 0.5145, 0.0184, 0.2575], ["O", "1a", 0.5168, 0.5177, 0.2905], ["O", "1a", 0.5547, 0.0158, 0.7649], ["O", "1a", 0.5498, 0.287, 0.5774], ["O", "1a", 0.5456, 0.2291, 0.0674], ["O", "1a", 0.7396, 0.7394, 0.7533], ["O", "1a", 0.7491, 0.9756, 0.5454], ["O", "1a", 0.7744, 0.4727, -0.0041], ["O", "1a", 0.7922, 0.0247, 0.082], ["O", "1a", 0.8149, 0.505, 0.5158], ["O", "1a", 0.8297, 0.7479, 0.3082]], "relaxed_in": "r²SCAN+U (U = 1 eV on V)", "starting_structure": "a calculated one from the Materials Project"}, "ground_state": {"method": "r²SCAN+U", "program": "our DFT code", "energy_above_hull_meV_per_atom": 13, "magnetic_order": "ferromagnetic", "kind_of_order_is_decided_in_this_method": false}, "notes_on_the_results": {"notes": ["The remaining notes are on the crystal's structure and ground state.", "The magnetic order is undecided, since the lowest states are too close to rank with confidence.", "The gap depends on the order: in r²SCAN+U and on the same k-points, another state, with opposed spins and no net moment, has a gap that is 0.09 eV wider."]}, "run_times": {"this_property": ["Our DFT code, r²SCAN+U single point with Bader charges (40 atoms, 96 k-points, spin-polarised): 4.9 min on 16 vCPUs (AMD EPYC)."]}}